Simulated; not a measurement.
{"formula": "ScFe2", "space_group": "P6_3/mmc", "property": "relaxed structure and ground state", "method": {"name": "PBE+D3", "program": "dft", "in_general": "The crystal is relaxed with density functional theory in a plane-wave PAW code, using PBE+D3, with spin. That is PBE, a GGA functional, with the D3(BJ) correction for dispersion forces. DFT starts from a learned potential's guess (PET-MAD or PET-OMat) where that lies near the starting structure, and from the starting structure too where the guess goes far. A few collinear magnetic orders are tried wherever a moment survives, and the relaxation keeps the starting symmetry unless such an order lowers it. All this is at 0 K, for perfectly ordered crystals, without zero-point energy, spin–orbit coupling or a Hubbard U."}, "structure": {"cell": {"a": 4.848, "c": 7.957}, "sites": [["Sc", "4f", "1/3", "2/3", 0.0626], ["Fe", "2a", 0, 0, 0], ["Fe", "6h", 0.8319, 0.6638, 0.25]], "relaxed_in": "PBE+D3", "starting_structure": "a calculated one from the Materials Project", "before_relaxation": {"space_group": "P6_3/mmc", "cell": {"a": 4.988, "c": 8.138}, "sites": [["Sc", "4f", "1/3", "2/3", 0.0633], ["Fe", "2a", 0, 0, 0], ["Fe", "6h", 0.8331, 0.6662, 0.25]]}}, "values": {"volume_Å3_per_atom": 13.49, "density_g_per_cm3": 6.43, "formation_energy_eV_per_atom": -0.291, "band_gap_eV": 0.0, "magnetic_order": "ferromagnetic", "net_spin_moment_μB_per_formula_unit": 2.48, "largest_atomic_spin_moment_μB": 1.58}, "notes_on_the_results": {"notes": ["Relaxed ScFe₂: space group P6_3/mmc, 12 atoms in the primitive cell, 13.49 Å³ per atom, 6.43 g/cm³", "Neighbours: Sc has 12 Fe (3 at 2.84 and 9 at 2.85 Å) and 4 Sc (3 at 2.97 and 1 at 2.98 Å). Fe1 has 6 Fe at 2.44 Å and 6 Sc at 2.84 Å [icosahedron]. Fe2 has 6 Fe (2 at 2.40, 2 at 2.44 and 2 at 2.45 Å) and 6 Sc at 2.85 Å [icosahedron].", "Formation energy: −0.291 eV per atom, from hcp Sc (space group P6_3/mmc) and ferromagnetic bcc Fe (space group Im-3m).", "Magnetism: ferromagnetic, with a net moment of 2.48 μB per formula unit (μ₀M = 0.714 T). The moments within atomic spheres, whose radii are about 0.4 of each atom's shortest bond and so grow with it, are Sc −0.33, Fe1 1.45, Fe2 1.58 μB. The opposed moments on Sc are too small to count in the order's name, and over 0.5 μB they would make it ferrimagnetic.", "This is the lowest state found from 18 collinear starts. On the structure relaxed from parallel spins, rougher runs with fewer k-points give the states these energies in meV per Fe, by the share of pairs that are opposed: parallel, 0; none of Fe2–Fe2 at 2.40 Å, half of Fe1–Fe2 at 2.44 Å and none of Fe1–Fe1 at 3.98 Å, +33; none of Fe2–Fe2 at 2.40 Å, half of Fe1–Fe2 at 2.44 Å and all of Fe1–Fe1 at 3.98 Å, +49. With each relaxed and with the full k-points, the best other state lies 29 meV per Fe higher. The list leaves out further states, from +53 up.", "Band gap (PBE+D3): none, so it is a metal. The density of states at the Fermi level, averaged over about 0.1 eV, is 0.81 per eV per atom. Its spin polarisation is 28%, in favour of the majority spin."]}, "run_times": {"this_calculation": ["PBE+D3 single point, 8 runs (12 atoms, spin-polarised): from 13 s (75 k-points) to 3.7 min (320 k-points, light settings) on 4 vCPUs (AMD EPYC), summing to 11 min.", "PBE+D3 single point, 8 runs (spin-polarised, light settings): from 23 s to 6.5 min (both of those: 24 atoms, 160 k-points) on 16 vCPUs, summing to 22 min.", "PBE+D3 relaxation, 2 runs (12 atoms, 320 k-points, spin-polarised, 5 steps): 6 to 37 s each on 16 vCPUs (AMD EPYC).", "PBE+D3 single point, 5 runs (12 atoms): from 12 s (320 k-points, light settings) to 82 s (700 k-points, spin-polarised) on 4 vCPUs (AMD EPYC), summing to 3.1 min.", "PBE+D3 single point, 2 runs (24 atoms, spin-polarised, light settings): 9 s (160 k-points) and 13 s (120 k-points) on 16 vCPUs (AMD EPYC).", "PBE+D3 single point, with its SCF unconverged (12 atoms, 320 k-points, spin-polarised, light settings): 4.3 min on 4 vCPUs (AMD EPYC).", "PBE+D3 single point with band energies (12 atoms, 700 k-points, bands at 138 k-points, spin-polarised): 10 s on 16 vCPUs (AMD EPYC).", "s-dftd3, D3 dispersion energies at several volumes (12 atoms): 1 s on 4 vCPUs (AMD EPYC).", "Together these used 7.4 vCPU-hours."]}}